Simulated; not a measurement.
{"formula": "ZrAs2Te", "space_group": "Pm", "property": "band gap under pressure", "method": {"name": "r²SCAN+rVV10, from cells of slightly less and more volume with the shape and atoms relaxed, at 0 K", "program": "dft", "known_error": "In our tests of r²SCAN on nine mostly stiff crystals without moments, the gap's dE/d ln V was on average 1.0 eV from the measured one and its dE/dP 7 meV per GPa, though a soft crystal's error per GPa can be many times that."}, "notes": ["Its molecules, chains or layers are only weakly bound to one another, so the modulus, and any slope per GPa, is rough."], "caution": "Some of these results are doubtful; see the notes after them.", "values": {"gap_slope_with_pressure_meV_per_GPa": null, "gap_slope_with_log_volume_eV": null, "least_direct_gap_slope_with_log_volume_eV": null, "hydrostatic_bulk_modulus_GPa": 30.0}, "structure": {"cell": {"a": 3.793, "b": 3.712, "c": 7.194, "beta": 91.5}, "sites": [["Zr", "1a", 0, 0, 0], ["As", "1a", 0.4665, 0, 0.7117], ["As", "1b", 1.0334, 0.5, 0.6812], ["Te", "1b", 0.5021, 0.5, 0.1863]], "relaxed_in": "r²SCAN+rVV10", "starting_structure": "a calculated one from the Alexandria database"}, "ground_state": {"method": "r²SCAN+rVV10", "program": "dft", "energy_above_hull_meV_per_atom": 100, "band_gap_eV": 0.06, "band_gap_with_spin_orbit_eV": 0.0, "magnetic_order": "none"}, "notes_on_the_results": {"notes": ["With 1% less and more volume (steps of 0.01 in ln V), and the shape and atoms relaxed, the pressure changes by +0.31 and −0.29 GPa, which is a bulk modulus of 30.0 GPa. Each 1% of volume changes a by 0.15%, b by 0.11% and c by 0.74%, and the angles too.", "The r²SCAN+rVV10 gap falls under 0.05 eV, which counts as none, when squeezed, so no slope is given. From the squeezed cell to the stretched one, the conduction bands begin 0.023, 0.060 and 0.097 eV above the top of the valence bands.", "In this method a strain lowers the structure's energy, so it is mechanically unstable, and these results are for it with its symmetry kept.", "Spin–orbit coupling closes the gap in r²SCAN+rVV10, so these values, which leave it out, may be far off.", "The remaining notes are on the crystal's structure and ground state.", "In r²SCAN+rVV10, a gap as narrow as this crystal's is often half the real one, or less."]}, "run_times": {"this_property": ["r²SCAN+rVV10 relaxation in a fixed cell, 7 runs (4 atoms, 360 k-points): from 4 s (1 step) to 15 s (6 steps) on 16 vCPUs (AMD EPYC), summing to 68 s.", "r²SCAN+rVV10 single point with band energies, 3 runs (4 atoms, 216 k-points, bands at 346 k-points): 8 to 12 s each on 16 vCPUs, summing to 28 s.", "Together these used 26 vCPU-minutes."]}}